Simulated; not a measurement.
{"formula": "Zr3CoAl3Si2", "space_group": "P-62m", "property": "magnetic ground state among collinear orders", "method": {"name": "r²SCAN", "program": "dft", "known_error": "On metals of V to Ni other than oxides and halides in our tests, it told rightly whether a magnet has a net moment or is an antiferromagnet in 82 of 96, made strong magnets' net moments 14% too large on average, and gave moments to 13 of 22 that have no magnetic order. Its competing phases and elements may have used any of our builds. Put on one zero, their energies agreed within 0.13 meV per atom in nine of ten, but about one magnetic run in fifty ended in another state."}, "notes": ["The moments are spins alone, and a site's is that within a sphere whose radius is about 0.4 of its atom's shortest bond.", "Moments that are too large can reverse the polarisation's sign, as they do in iron.", "r²SCAN puts the magnetic metals Cr, Fe and Co too low in energy beside many of their compounds, so one that has been made can seem unstable, most of all where that element is among its competing phases.", "In our tests r²SCAN made most magnetic metals' net moments too large, a few by over half. A weak moment can be several times too large, and even a large one may not be real."], "caution": "Some of these results are doubtful; see the notes after them.", "values": {"magnetic_order": "ferromagnetic", "kind_of_order_is_decided_in_this_method": true, "net_moment_μB_per_formula_unit": 1.46, "magnetisation_T": 0.12, "site_moments_μB": {"Zr": 0.08, "Co": 0.95}, "spin_polarisation_at_fermi_level_percent": -1, "list_of_orders": [{"order": "parallel spins", "energy_meV_per_magnetic_atom": 0}, {"order": "spins opposed in none of the Co–Co pairs at 3.87 Å and 2/3 at 6.64 Å", "energy_meV_per_magnetic_atom": 11.3}, {"order": "spins opposed in half of the Co–Co pairs at 3.87 Å and none at 6.64 Å (0.7 μB on Co)", "energy_meV_per_magnetic_atom": 59}, {"order": "no moments", "energy_meV_per_magnetic_atom": 91}]}, "structure": {"cell": {"a": 6.643, "c": 3.872}, "sites": [["Zr", "3f", 0.3953, 0, 0], ["Co", "1a", 0, 0, 0], ["Al", "3g", 0.7618, 0, 0.5], ["Si", "2d", "1/3", "2/3", 0.5]], "relaxed_in": "r²SCAN", "starting_structure": "a calculated one from the Alexandria database"}, "ground_state": {"method": "r²SCAN", "program": "dft", "energy_above_hull_meV_per_atom": 47}, "notes_on_the_results": {"notes": ["By their coarse meshes of k-points, the list's energies can be several meV off.", "The polarisation is averaged over about 0.1 eV, and is negative since it favours the minority spin.", "This is the lowest state found from six collinear starts. The list's distances and energies, per Co, are from rougher runs with fewer k-points, on the structure relaxed from parallel spins. With the full k-points, and relaxed only where that promised a gain, the best other state lies 14.3 meV per Co higher."]}}